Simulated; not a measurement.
{"formula": "K2CrMoN4", "space_group": "P1", "property": "electric field gradients and quadrupole couplings", "method": {"name": "r²SCAN", "program": "our DFT code", "known_error": "In our tests on 74 crystals, none a known magnet or with a U, 83 quadrupole couplings lay typically 10% from the measured ones, but small ones can be far off, and in four salts with nearly degenerate d orbitals Fe's Mössbauer splittings were mostly 1.6 to 3 times too large."}, "notes": ["The gradients are for atoms at rest. Vzz is the tensor's principal value of largest size. A coupling is the size of eQVzz/h, for the isotope's tabulated quadrupole moment Q (Stone, IAEA, INDC(NDS)-0833, 2021). A site's number counts its element's sites in the structure's order.", "The gradients are those of the magnetic state, whose order, uneven filling of the orbitals or slight distortion can give a site a gradient or an asymmetry that the structure's symmetry forbids. Where it makes a site's atoms differ, the largest is given. An NQR line leaves out the hyperfine field of that order, which would split it.", "The remaining notes are on the crystal's structure and ground state.", "r²SCAN can choose the wrong magnetic order, or give one to a crystal that really has none."], "caution": "Some of these results are doubtful; see the notes after them.", "structure": {"cell": {"a": 5.684, "b": 5.686, "c": 5.725, "alpha": 61.07, "beta": 60.96, "gamma": 60.06}, "sites": [["K", "1a", 0, 0, 0], ["K", "1a", 0.2511, 0.2482, 0.2351], ["Cr", "1a", 0.5045, 0.4962, 0.4945], ["Mo", "1a", 0.7562, 0.7474, 0.7378], ["N", "1a", 0.1368, 0.5652, 0.5564], ["N", "1a", 0.5173, 0.7263, 0.6196], ["N", "1a", 0.6842, 0.1276, 0.6681], ["N", "1a", 0.689, 0.565, 0.1219]], "relaxed_in": "r²SCAN", "starting_structure": "a calculated one from the Open Quantum Materials Database"}, "values": {"sites": {"K1": {"Vzz_1e21_V_per_m2": 1.21, "asymmetry": 0.38, "isotope": "39K", "quadrupole_coupling_size_MHz": 1.76, "highest_NQR_line_MHz": 0.901}, "K2": {"Vzz_1e21_V_per_m2": 1.16, "asymmetry": 0.34, "isotope": "39K", "quadrupole_coupling_size_MHz": 1.69, "highest_NQR_line_MHz": 0.861}, "Cr": {"Vzz_1e21_V_per_m2": -1.03, "asymmetry": 0.93, "isotope": "53Cr", "quadrupole_coupling_size_MHz": 3.75, "highest_NQR_line_MHz": 2.13}, "Mo": {"Vzz_1e21_V_per_m2": -0.68, "asymmetry": 0.28, "isotope": "95Mo", "quadrupole_coupling_size_MHz": 0.363, "highest_NQR_line_MHz": 0.107}, "N1": {"Vzz_1e21_V_per_m2": 0.76, "asymmetry": 0.99, "isotope": "14N", "quadrupole_coupling_size_MHz": 0.377, "highest_NQR_line_MHz": 0.376}, "N2": {"Vzz_1e21_V_per_m2": 0.88, "asymmetry": 0.96, "Vzz_axis": "at 89° to its shortest bond (to Cr)", "isotope": "14N", "quadrupole_coupling_size_MHz": 0.434, "highest_NQR_line_MHz": 0.43}, "N3": {"Vzz_1e21_V_per_m2": 0.98, "asymmetry": 0.75, "Vzz_axis": "at 87° to its shortest bond (to Cr)", "isotope": "14N", "quadrupole_coupling_size_MHz": 0.485, "highest_NQR_line_MHz": 0.455}, "N4": {"Vzz_1e21_V_per_m2": -0.79, "asymmetry": 0.12, "Vzz_axis": "towards a neighbouring Mo", "isotope": "14N", "quadrupole_coupling_size_MHz": 0.392, "highest_NQR_line_MHz": 0.306}}}, "ground_state": {"method": "r²SCAN", "program": "our DFT code", "energy_above_hull_meV_per_atom": 40, "magnetic_order": "antiferromagnetic"}, "repeats": [{"of": "a calculation of field gradients", "report": ["Electric field gradients at N, by VASP in r²SCAN, for the crystal at rest. Vzz is the tensor's principal value of largest size, in 10²¹ V/m², and η its asymmetry. C_Q is the size of eQVzz/h, for ¹⁴N, which has spin 1 and Q = +20.44 mb. Every atom is held where it was in our DFT code's calculation of the field gradients.", "N1: Vzz = −0.84 towards a neighbouring Mo and η = 0.96, so ¹⁴N has C_Q = 0.416 MHz and its highest NQR line at 0.411 MHz.", "N2: Vzz = ±0.94 and η = 0.98, so ¹⁴N has C_Q = 0.466 MHz and its highest NQR line at 0.464 MHz.", "N3: Vzz = +1.05 at 87° to its shortest bond (to Cr) and η = 0.78, so ¹⁴N has C_Q = 0.518 MHz and its highest NQR line at 0.490 MHz.", "N4: Vzz = −0.88 towards a neighbouring Mo and η = 0.11, so ¹⁴N has C_Q = 0.436 MHz and its highest NQR line at 0.339 MHz.", "Of these sites N3 counts, since its gradient is the largest.", "Vzz at other sites: K1 +1.18, K2 +1.13, Cr +0.96 (with η = 0.98, so of unsure sign), Mo −0.59.", "In our tests in r²SCAN, gradients of over 10²¹ V/m² differed between the two codes by 2.5% in the median, and by 14% or more at one site in ten.", "The number of sites follows from the structure, which the repeat holds, so it isn't checked."]}], "notes_on_the_results": {"notes": ["By Löwdin's projections, N2's p orbital along the axis of Vzz holds 1.43 electrons, and the two across it 1.39 each on average; N3's p orbital along the axis of Vzz holds 1.43 electrons, and the two across it 1.40 each on average; N4's p orbital along the axis of Vzz holds 1.34 electrons, and the two across it 1.44 each on average. These counts move charge from anions to cations, so they compare only between sites with like neighbours, and to about 0.03 electron. In our tests an imbalance of under 0.2 electron followed the gradient poorly.", "Where the asymmetry is near 1, Vzz's sign and axis say little.", "The remaining notes are on the crystal's structure and ground state.", "The crystal's relaxation began in space group I-4 with 8 atoms in the primitive cell, and didn't keep that symmetry.", "Calculated moments can open a gap as narrow as this crystal's in one that is really a metal, as r²SCAN's do in TaSe₂, though a real gap may also be wider."]}, "run_times": {"this_property": ["Our DFT code, r²SCAN single point with electric field gradients (16 atoms, 168 k-points, spin-polarised): 2.0 min on 16 vCPUs (Intel Xeon).", "Our DFT code, r²SCAN single point (16 atoms, 168 k-points, spin-polarised): 2.3 min on 16 vCPUs (Intel Xeon).", "Together these used 70 vCPU-minutes."]}}